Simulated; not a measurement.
{"formula": "K2SrBe2F8", "space_group": "R-3m", "property": "band gap under pressure", "method": {"name": "r²SCAN, from cells of slightly less and more volume with the shape and atoms relaxed, at 0 K", "program": "dft", "known_error": "In our tests of r²SCAN on nine mostly stiff crystals without moments, the gap's dE/d ln V was on average 1.0 eV from the measured one and its dE/dP 7 meV per GPa, though a soft crystal's error per GPa can be many times that."}, "notes": ["The remaining notes are on the crystal's structure and ground state.", "The gap of a halide in r²SCAN is typically 25 to 35% too narrow, by our tests."], "values": {"gap_slope_with_pressure_meV_per_GPa": 117, "gap_slope_with_log_volume_eV": -5.81, "least_direct_gap_slope_with_log_volume_eV": -5.79, "hydrostatic_bulk_modulus_GPa": 49.6}, "structure": {"cell": {"a": 5.368, "c": 20.433}, "sites": [["K", "6c", 0, 0, 0.2016], ["Sr", "3a", 0, 0, 0], ["Be", "6c", 0, 0, 0.4024], ["F", "6c", 0, 0, 0.327], ["F", "18h", 0.1576, 0.8424, 0.573]], "relaxed_in": "r²SCAN", "starting_structure": "a calculated one from the Materials Project"}, "ground_state": {"method": "r²SCAN", "program": "dft", "energy_above_hull_meV_per_atom": 0, "band_gap_eV": 8.36, "magnetic_order": "none"}, "notes_on_the_results": {"notes": ["With 2% less and more volume (steps of 0.02 in ln V), and the shape and atoms relaxed, the pressure changes by +1.05 and −0.94 GPa, which is a bulk modulus of 49.6 GPa. Each 1% of volume changes a by 0.35% and c by 0.30%.", "The r²SCAN gap changes by +116 meV when squeezed and by −116 meV when stretched, so dE/d ln V is −5.81 eV and dE/dP is 117.2 meV per GPa.", "The least direct gap changes by +112 meV when squeezed and by −119 meV when stretched, so its dE/d ln V is −5.79 eV and its dE/dP is 116.6 meV per GPa."]}, "run_times": {"this_property": ["r²SCAN relaxation in a fixed cell, 5 runs (13 atoms, 245 k-points): from 5 s (1 step) to 12 s (5 steps) on 16 vCPUs (AMD EPYC), summing to 40 s.", "r²SCAN single point with band energies, 3 runs (13 atoms, 108 k-points, bands at 21 k-points): 7 to 8 s each on 4 vCPUs (AMD EPYC), summing to 22 s.", "Together these used 12 vCPU-minutes."]}}